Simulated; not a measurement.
{"formula": "ScPd2In4", "space_group": "P4/mmm", "property": "optical response and colour of a metal", "method": {"name": "r²SCAN", "program": "dft", "known_error": "In our tests on 21 metals, its reflectance near 633 nm missed the measured one by 4 percentage points in the median, but by 19 to 28 in copper, TiN and AuAl₂, and in an earlier test by 38 in VN."}, "notes": ["The spectrum is that of independent particles, without local fields or spin–orbit coupling. The free electrons' damping isn't calculated, but taken as 0.1 eV. The transitions between bands are smeared by 0.1 eV, and their lifetimes, which would smooth peaks and dips, are left out.", "A reflectance is a flat surface's at normal incidence, and the colour is that of its mirror reflection in daylight. They and ε are means over polarisations. The film is free-standing and has that mean ε, and the sunlight is AM1.5G. The sphere is far smaller than the wavelength, and a value for a range is a mean over photon energy. The dip is the lowest clear local minimum from 390 to 750 nm, and its place is only rough.", "The lowest plasmon is taken as the first energy at which ε₁ rises through zero with an ε₂ under 2, or under 5 if that zero is sharp. The strongest peak of energy loss can lie far higher. Over 8 eV ε₁ often grazes zero, so the plasmon can be many eV wide, and another zero could have counted. Its energy hasn't been tested against measurement."], "values": {"unscreened_plasma_energy_of_free_electrons_eV": 4.53, "least_unscreened_plasma_energy_over_polarisations_eV": 4.13, "polarisation_of_plasmon_and_onset": "across c", "lowest_plasmon_eV": 11.98, "interband_onset_eV": null, "reflectance_percent": {"450 nm": 45, "550 nm": 49, "633 nm": 55, "650 nm": 56}, "permittivity_at_633_nm": {"ε1": -3.2, "ε2": 17}, "dip_in_reflectance": {"wavelength_nm": 440, "reflectance_percent": 44}, "interband_ε2": {"0.5 eV": 70, "0.75 eV": 34, "1 eV": 25, "1.25 eV": 23, "1.5 eV": 20, "2 eV": 16, "3 eV": 13, "5 eV": 6.2}, "plasmonic_quality_−ε1/ε2_at_633_nm": 0.19, "colour_CIELAB": {"L*": 76, "a*": 3, "b*": 5, "C*": 6}, "sunlight_absorbed_by_an_opaque_piece_percent": 42, "daylight_through_a_10_nm_film_percent": 30, "width_of_hyperbolic_range_eV": 0.0, "absorption_of_a_small_sphere_in_water_um2_per_um3": {"400 to 700 nm": 17, "700 to 1350 nm": 6.4}, "mean_interband_ε2_from_800_to_2500_nm": 31}, "structure": {"cell": {"a": 4.548, "c": 6.911}, "sites": [["Sc", "1a", 0, 0, 0], ["Pd", "1b", 0, 0, 0.5], ["Pd", "1c", 0.5, 0.5, 0], ["In", "4i", 0, 0.5, 0.2746]], "relaxed_in": "r²SCAN", "starting_structure": "a calculated one from the Alexandria database"}, "ground_state": {"method": "r²SCAN", "program": "dft", "energy_above_hull_meV_per_atom": 19, "magnetic_order": "none"}, "notes_on_the_results": {"notes": ["The free electrons' plasma energy is 4.53 eV (4.7 across c and 4.1 along c). The plasmon is given for light polarised across c, where the crystal conducts best. That polarisation's ε₁ first rises through zero at 2.66 eV, but with an ε₂ of 12 that is too damped to count as a plasmon. The lowest zero that is sharp, or has little loss, is the plasmon at 11.98 eV.", "Up to 8 eV, the mean ε₂ of the transitions between bands has local peaks of 16 at 3.6 eV and 5.3 at 6.3 eV. For light polarised across c, the ε₂ of the transitions between bands is already over 1 at 0.3 eV, the lowest energy that is looked at, so no onset is given. A clear window, in which it stays under 1 just above the plasmon, is looked for only where the plasmon lies under 5 eV.", "At 633 nm, depending on the polarisation, it reflects 57% across c and 53% along c, a contrast of 4 points.", "The absorption of a small sphere of it in water has no strong, clear peak between 0.5 and 5 eV, but rises to 82 μm² per μm³ by 5 eV. The sphere's plasmon needs ε₁ near −3.5 and a small ε₂.", "From 2.18 eV to 2.65 eV, ε₁ is negative for one polarisation and positive for another, and that is the widest of several such stretches. But to count as hyperbolic it has to be larger in size than ε₂ in both, and no such range is 0.05 eV wide. Within that stretch it comes nearest at 2.40 eV, where ε is −2.3 + 14i across c and 3.1 + 13i along c."]}, "run_times": {"this_property": ["r²SCAN single point with independent-particle optics (7 atoms, 392 k-points, 57 empty bands): 25 min on 4 vCPUs (AMD EPYC)."]}}